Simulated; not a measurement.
{"formula": "Ba3Cu", "space_group": "Cmcm", "property": "Bader charges", "method": {"name": "r²SCAN+rVV10, with Bader's analysis of the density", "program": "our DFT code", "known_error": "In our tests on over 100 crystals, our DFT code's and VASP's mean charges of an element differed by 0.01 e in the median, and by about 0.3 e at most, in perchlorates, where our DFT code's match a calculation with all the electrons."}, "notes": ["A Bader charge is not an oxidation state: in a salt it's usually smaller, and in an alloy it also counts how the atoms share the space.", "Our own script averages the atoms' charges, and gives any maximum of the density on a bond between two like atoms of a non-metal or metalloid to those atoms.", "The remaining notes are on the crystal's structure and ground state.", "r²SCAN+rVV10 can give a metal moments that are too large, or that the real one lacks, and can choose the wrong order."], "caution": "Some of these results are doubtful; see the notes after them.", "structure": {"cell": {"a": 4.391, "b": 14.537, "c": 11.585}, "sites": [["Ba", "4c", 0, 0.0939, 0.25], ["Ba", "8f", 0, 0.3596, 0.0785], ["Cu", "4c", 0, 0.7573, 0.25]], "relaxed_in": "r²SCAN+rVV10", "starting_structure": "a calculated one from the Alexandria database"}, "values": {"mean_charges_e": null}, "ground_state": {"method": "r²SCAN+rVV10", "program": "our DFT code", "energy_above_hull_meV_per_atom": 62, "magnetic_order": "ferromagnetic", "kind_of_order_is_decided_in_this_method": false}, "notes_on_the_results": {"notes": ["A run for this analysis departs from the ground state's: a moment differs by 0.48 μB. So one of the two isn't converged, or they are in different states. For that reason its figures, which follow, don't count as the crystal's values.", "Bader charges, in e, as each element's mean: Ba +0.55 and Cu −1.65.", "The atoms' regions have mean volumes, in Å³, of: Ba 47.1 and Cu 43.5.", "The remaining notes are on the crystal's structure and ground state.", "The magnetic order is undecided, since a rougher run with opposed spins, which are slight within the atomic spheres, ended near or below parallel spins and wasn't followed up."]}, "run_times": {"this_property": ["Our DFT code, r²SCAN+rVV10 single point with Bader charges, 2 runs (8 atoms, 288 k-points, spin-polarised): 2.5 to 3.2 min each on 16 vCPUs."]}}